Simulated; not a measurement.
{"formula": "IrTe2", "space_group": "P-3m1", "property": "Bader charges", "method": {"name": "r²SCAN+rVV10, with Bader's analysis of the density", "program": "our DFT code", "known_error": "In our tests on over 100 crystals, our DFT code's and VASP's mean charges of an element differed by 0.01 e in the median, and by about 0.3 e at most, in perchlorates, where our DFT code's match a calculation with all the electrons."}, "notes": ["A Bader charge is not an oxidation state: in a salt it's usually smaller, and in an alloy it also counts how the atoms share the space.", "Our own script averages the atoms' charges, and gives any maximum of the density on a bond between two like atoms of a non-metal or metalloid to those atoms.", "Electrons between the atoms, as in an electride, count as an atom's unless the density has a maximum there.", "The values leave out spin–orbit coupling.", "The remaining notes are on the crystal's structure and ground state.", "A real form can lie above another if it is made at high pressure or temperature. DFT can also misrank two forms, as r²SCAN puts rutile above anatase, and hcp Co above bcc."], "values": {"mean_charges_e": {"Ir": -0.42, "Te": 0.21}, "mean_basin_volumes_Å3": {"Ir": 20.3, "Te": 26.4}}, "structure": {"cell": {"a": 3.942, "c": 5.427}, "sites": [["Ir", "1a", 0, 0, 0], ["Te", "2d", "1/3", "2/3", 0.2519]], "relaxed_in": "r²SCAN+rVV10", "starting_structure": "a calculated one from the Materials Project"}, "ground_state": {"method": "r²SCAN+rVV10", "program": "our DFT code", "energy_above_hull_meV_per_atom": 37, "magnetic_order": "none"}, "notes_on_the_results": {"notes": ["The remaining notes are on the crystal's structure and ground state.", "The crystal lies 37 meV per atom above another structure of this formula, one from the Materials Project in space group C2/m."]}, "run_times": {"this_property": ["Our DFT code, r²SCAN+rVV10 single point with Bader charges (3 atoms, 3,468 k-points): 15 s on 4 vCPUs (AMD EPYC)."]}}